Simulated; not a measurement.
{"material": "amorphous In₀.₅Ta₀.₅O₁.₇₁N₀.₁₉ on 4H-SiC", "family": "amorphous insulators on GaN and silicon carbide", "design": {"channel": "4H-SiC", "host": "In", "guest": "Ta", "share": 0.5, "nitrogen": 0.1}, "what": "one periodic stack of amorphous In₀.₅Ta₀.₅O₁.₇₁N₀.₁₉ and 4H-SiC(0001), with two interfaces", "formula": "In17Ta17C120H24N8O68Si120", "method": "Quenched from the melt with the learned potential PET-MAD, and partly relaxed in r²SCAN with the channel's inner planes held. The barriers use this stack's line-up, HSE06 edges for the channel, and dielectric-dependent PBE0 edges for the vibrating glass. The channel is two mirrored halves, whose backs are capped with hydrogen and face each other across a gap.", "check_against_measurements": {"summary": "Barriers for holes were compared with 18 photoemission values from three groups, mostly of simple oxides on GaN. A change of insulator within one group's values was 0.63 eV off, against 1.03 eV for predicting no change, but among the metal oxides alone it was hardly better than predicting no change. Barriers for electrons failed the same check (1.6 eV off, no better than no change), and oxynitrides, the interface's own dipole and the other properties are unchecked.", "properties": {"barrier for holes": {"bar": "missed, with an error in a change of 0.63 eV, where 0.5 was allowed and predicting no change gives 1.03", "least_change_taken_as_resolved": "0.65 eV"}}, "failed": {"barrier for electrons": "an error in a change of 1.63 eV, against a bar of 0.50 and 1.60 for predicting no change"}}, "caveats": ["By our own rule, a cell is partly crystallised if its cations' strongest Bragg peak is over half a perfect crystal's. Glassy ones have 0.15 to 0.4 of it, and some lie between.", "The hybrid's gaps of these glasses can miss those of real films by about 2 eV either way. Silica's is 9.9 eV against a measured 8.9 (Afanas'ev and Stesmans, 2000), and MgO's barriers on GaN are 2.3 eV for holes and 0.1 for electrons, against a measured 1.2 and 2.8 (Supardan and colleagues, 2019)."], "caution": "Some of these results are doubtful; see the notes after them.", "quench_ps": 13.8, "partly_crystallised": false, "strongest_bragg_peak_of_the_cations": 0.266, "barriers_ev": {"electrons": -0.578, "holes": 1.591}, "r2scan_gap_at_one_k_point_ev": 0.496, "largest_force_left_ev_angstrom": 1.145, "structure_from_learned_potential": {"lattice_angstrom": [[9.228, 5.328, 0.0], [-9.228, 5.328, 0.0], [0.0, 0.0, 45.778]], "sites_fractional": [["Si", 0.9998, 0.5049, 0.5981], ["Si", 0.1632, 0.8342, 0.5992], ["Si", 0.9982, 0.0008, 0.5986], ["Si", 0.1614, 0.3367, 0.5985], ["Si", 0.3325, 0.67, 0.5986], ["Si", 0.3303, 0.1653, 0.5982], ["Si", 0.5004, 0.506, 0.5992], ["Si", 0.6663, 0.8377, 0.5989], ["Si", 0.4967, 0.0006, 0.5996], ["Si", 0.666, 0.3364, 0.5987], ["Si", 0.8304, 0.6678, 0.5997], ["Si", 0.8322, 0.1743, 0.5987], ["C", 0.1673, 0.6706, 0.5846], ["C", 0.3309, 0.0004, 0.5847], ["C", 0.1649, 0.1687, 0.5852], ["C", 0.3321, 0.5025, 0.5853], ["C", 0.4994, 0.836, 0.5851], ["C", 0.4978, 0.3358, 0.5856], ["C", 0.6655, 0.6705, 0.585], ["C", 0.8331, 0.005, 0.5855], ["C", 0.6633, 0.1683, 0.5852], ["C", 0.831, 0.502, 0.5848], ["C", 0.9974, 0.8344, 0.5851], ["C", 0.9978, 0.337, 0.5841], ["Si", 0.167, 0.6676, 0.5437], ["Si", 0.3329, 0.9998, 0.5438], ["Si", 0.1663, 0.1668, 0.5439], ["Si", 0.3332, 0.5006, 0.544], ["Si", 0.4998, 0.8337, 0.5439], ["Si", 0.4997, 0.3338, 0.544], ["Si", 0.6664, 0.6672, 0.544], ["Si", 0.8333, 0.0008, 0.544], ["Si", 0.6659, 0.1669, 0.544], ["Si", 0.8327, 0.5003, 0.5439], ["Si", 0.9995, 0.8333, 0.544], ["Si", 0.9995, 0.3339, 0.5435], ["C", 0.1667, 0.5, 0.53], ["C", 0.3333, 0.8333, 0.53], ["C", 0.1667, 1.0, 0.53], ["C", 0.3333, 0.3333, 0.53], ["C", 0.5, 0.6667, 0.53], ["C", 0.5, 0.1667, 0.53], ["C", 0.6667, 0.5, 0.53], ["C", 0.8333, 0.8333, 0.53], ["C", 0.6667, 1.0, 0.53], ["C", 0.8333, 0.3333, 0.53], ["C", 0.0, 0.6667, 0.53], ["C", 0.0, 0.1667, 0.53], ["Si", 0.1667, 0.5, 0.4886], ["Si", 0.3333, 0.8333, 0.4886], ["Si", 0.1667, 1.0, 0.4886], ["Si", 0.3333, 0.3333, 0.4886], ["Si", 0.5, 0.6667, 0.4886], ["Si", 0.5, 0.1667, 0.4886], ["Si", 0.6667, 0.5, 0.4886], ["Si", 0.8333, 0.8333, 0.4886], ["Si", 0.6667, 1.0, 0.4886], ["Si", 0.8333, 0.3333, 0.4886], ["Si", 0.0, 0.6667, 0.4886], ["Si", 0.0, 0.1667, 0.4886], ["C", 0.1667, 0.6667, 0.4749], ["C", 0.3333, 0.0, 0.4749], ["C", 0.1667, 0.1667, 0.4749], ["C", 0.3333, 0.5, 0.4749], ["C", 0.5, 0.8333, 0.4749], ["C", 0.5, 0.3333, 0.4749], ["C", 0.6667, 0.6667, 0.4749], ["C", 0.8333, 0.0, 0.4749], ["C", 0.6667, 0.1667, 0.4749], ["C", 0.8333, 0.5, 0.4749], ["C", 0.0, 0.8333, 0.4749], ["C", 0.0, 0.3333, 0.4749], ["Si", 0.1667, 0.6667, 0.4336], ["Si", 0.3333, 0.0, 0.4336], ["Si", 0.1667, 0.1667, 0.4336], ["Si", 0.3333, 0.5, 0.4336], ["Si", 0.5, 0.8333, 0.4336], ["Si", 0.5, 0.3333, 0.4336], ["Si", 0.6667, 0.6667, 0.4336], ["Si", 0.8333, 0.0, 0.4336], ["Si", 0.6667, 0.1667, 0.4336], ["Si", 0.8333, 0.5, 0.4336], ["Si", 0.0, 0.8333, 0.4336], ["Si", 0.0, 0.3333, 0.4336], ["C", 1.0, 0.5, 0.42], ["C", 0.1667, 0.8333, 0.42], ["C", 0.0, 0.0, 0.42], ["C", 0.1667, 0.3333, 0.42], ["C", 0.3333, 0.6667, 0.42], ["C", 0.3333, 0.1667, 0.42], ["C", 0.5, 0.5, 0.42], ["C", 0.6667, 0.8333, 0.42], ["C", 0.5, 1.0, 0.42], ["C", 0.6667, 0.3333, 0.42], ["C", 0.8333, 0.6667, 0.42], ["C", 0.8333, 0.1667, 0.42], ["Si", 1.0, 0.5, 0.3786], ["Si", 0.1667, 0.8333, 0.3786], ["Si", 0.0, 0.0, 0.3786], ["Si", 0.1667, 0.3333, 0.3786], ["Si", 0.3333, 0.6667, 0.3786], ["Si", 0.3333, 0.1667, 0.3786], ["Si", 0.5, 0.5, 0.3786], ["Si", 0.6667, 0.8333, 0.3786], ["Si", 0.5, 1.0, 0.3786], ["Si", 0.6667, 0.3333, 0.3786], ["Si", 0.8333, 0.6667, 0.3786], ["Si", 0.8333, 0.1667, 0.3786], ["C", 0.1667, 0.6667, 0.3649], ["C", 0.3333, 0.0, 0.3649], ["C", 0.1667, 0.1667, 0.3649], ["C", 0.3333, 0.5, 0.3649], ["C", 0.5, 0.8333, 0.3649], ["C", 0.5, 0.3333, 0.3649], ["C", 0.6667, 0.6667, 0.3649], ["C", 0.8333, 0.0, 0.3649], ["C", 0.6667, 0.1667, 0.3649], ["C", 0.8333, 0.5, 0.3649], ["C", 0.0, 0.8333, 0.3649], ["C", 0.0, 0.3333, 0.3649], ["H", 0.1667, 0.6667, 0.3415], ["H", 0.3333, 0.0, 0.3415], ["H", 0.1667, 0.1667, 0.3415], ["H", 0.3333, 0.5, 0.3415], ["H", 0.5, 0.8333, 0.3415], ["H", 0.5, 0.3333, 0.3415], ["H", 0.6667, 0.6667, 0.3415], ["H", 0.8333, 0.0, 0.3415], ["H", 0.6667, 0.1667, 0.3415], ["H", 0.8333, 0.5, 0.3415], ["H", 0.0, 0.8333, 0.3415], ["H", 0.0, 0.3333, 0.3415], ["Si", 0.9998, 0.5031, 0.9993], ["Si", 0.168, 0.8393, 0.9989], ["Si", 0.9969, 0.0007, 0.9997], ["Si", 0.1673, 0.3387, 0.0036], ["Si", 0.3344, 0.671, 0.9993], ["Si", 0.3346, 0.1696, 0.9996], ["Si", 0.4991, 0.5006, 0.9996], ["Si", 0.667, 0.8389, 0.0], ["Si", 0.497, 0.003, 0.9985], ["Si", 0.6717, 0.338, 0.9989], ["Si", 0.836, 0.6695, 0.9992], ["Si", 0.8355, 0.1674, 0.9996], ["C", 0.1661, 0.6698, 0.0132], ["C", 0.3334, 0.0032, 0.014], ["C", 0.1667, 0.1683, 0.0137], ["C", 0.337, 0.5052, 0.0147], ["C", 0.5003, 0.8382, 0.0134], ["C", 0.5025, 0.3357, 0.0132], ["C", 0.6669, 0.669, 0.0125], ["C", 0.8334, 0.0024, 0.0148], ["C", 0.667, 0.1682, 0.0124], ["C", 0.8345, 0.5032, 0.0139], ["C", 0.0004, 0.8357, 0.0138], ["C", 0.9974, 0.3362, 0.0146], ["Si", 0.1663, 0.6673, 0.0544], ["Si", 0.3333, 0.0002, 0.0547], ["Si", 0.1666, 0.1661, 0.0549], ["Si", 0.3347, 0.5015, 0.0553], ["Si", 0.5, 0.8346, 0.0545], ["Si", 0.5006, 0.3336, 0.0546], ["Si", 0.6668, 0.6671, 0.0543], ["Si", 0.8333, 0.0004, 0.0551], ["Si", 0.6665, 0.1666, 0.0542], ["Si", 0.8338, 0.5007, 0.0547], ["Si", 0.0001, 0.8335, 0.0546], ["Si", 0.9988, 0.3338, 0.0552], ["C", 0.1667, 0.5, 0.0686], ["C", 0.3333, 0.8333, 0.0686], ["C", 0.1667, 1.0, 0.0686], ["C", 0.3333, 0.3333, 0.0686], ["C", 0.5, 0.6667, 0.0686], ["C", 0.5, 0.1667, 0.0686], ["C", 0.6667, 0.5, 0.0686], ["C", 0.8333, 0.8333, 0.0686], ["C", 0.6667, 1.0, 0.0686], ["C", 0.8333, 0.3333, 0.0686], ["C", 0.0, 0.6667, 0.0686], ["C", 0.0, 0.1667, 0.0686], ["Si", 0.1667, 0.5, 0.11], ["Si", 0.3333, 0.8333, 0.11], ["Si", 0.1667, 1.0, 0.11], ["Si", 0.3333, 0.3333, 0.11], ["Si", 0.5, 0.6667, 0.11], ["Si", 0.5, 0.1667, 0.11], ["Si", 0.6667, 0.5, 0.11], ["Si", 0.8333, 0.8333, 0.11], ["Si", 0.6667, 1.0, 0.11], ["Si", 0.8333, 0.3333, 0.11], ["Si", 0.0, 0.6667, 0.11], ["Si", 0.0, 0.1667, 0.11], ["C", 0.1667, 0.6667, 0.1238], ["C", 0.3333, 0.0, 0.1238], ["C", 0.1667, 0.1667, 0.1238], ["C", 0.3333, 0.5, 0.1238], ["C", 0.5, 0.8333, 0.1238], ["C", 0.5, 0.3333, 0.1238], ["C", 0.6667, 0.6667, 0.1238], ["C", 0.8333, 0.0, 0.1238], ["C", 0.6667, 0.1667, 0.1238], ["C", 0.8333, 0.5, 0.1238], ["C", 0.0, 0.8333, 0.1238], ["C", 0.0, 0.3333, 0.1238], ["Si", 0.1667, 0.6667, 0.165], ["Si", 0.3333, 0.0, 0.165], ["Si", 0.1667, 0.1667, 0.165], ["Si", 0.3333, 0.5, 0.165], ["Si", 0.5, 0.8333, 0.165], ["Si", 0.5, 0.3333, 0.165], ["Si", 0.6667, 0.6667, 0.165], ["Si", 0.8333, 0.0, 0.165], ["Si", 0.6667, 0.1667, 0.165], ["Si", 0.8333, 0.5, 0.165], ["Si", 0.0, 0.8333, 0.165], ["Si", 0.0, 0.3333, 0.165], ["C", 1.0, 0.5, 0.1786], ["C", 0.1667, 0.8333, 0.1786], ["C", 0.0, 0.0, 0.1786], ["C", 0.1667, 0.3333, 0.1786], ["C", 0.3333, 0.6667, 0.1786], ["C", 0.3333, 0.1667, 0.1786], ["C", 0.5, 0.5, 0.1786], ["C", 0.6667, 0.8333, 0.1786], ["C", 0.5, 1.0, 0.1786], ["C", 0.6667, 0.3333, 0.1786], ["C", 0.8333, 0.6667, 0.1786], ["C", 0.8333, 0.1667, 0.1786], ["Si", 1.0, 0.5, 0.22], ["Si", 0.1667, 0.8333, 0.22], ["Si", 0.0, 0.0, 0.22], ["Si", 0.1667, 0.3333, 0.22], ["Si", 0.3333, 0.6667, 0.22], ["Si", 0.3333, 0.1667, 0.22], ["Si", 0.5, 0.5, 0.22], ["Si", 0.6667, 0.8333, 0.22], ["Si", 0.5, 1.0, 0.22], ["Si", 0.6667, 0.3333, 0.22], ["Si", 0.8333, 0.6667, 0.22], ["Si", 0.8333, 0.1667, 0.22], ["C", 0.1667, 0.6667, 0.2338], ["C", 0.3333, 0.0, 0.2338], ["C", 0.1667, 0.1667, 0.2338], ["C", 0.3333, 0.5, 0.2338], ["C", 0.5, 0.8333, 0.2338], ["C", 0.5, 0.3333, 0.2338], ["C", 0.6667, 0.6667, 0.2338], ["C", 0.8333, 0.0, 0.2338], ["C", 0.6667, 0.1667, 0.2338], ["C", 0.8333, 0.5, 0.2338], ["C", 0.0, 0.8333, 0.2338], ["C", 0.0, 0.3333, 0.2338], ["H", 0.1667, 0.6667, 0.2572], ["H", 0.3333, 0.0, 0.2572], ["H", 0.1667, 0.1667, 0.2572], ["H", 0.3333, 0.5, 0.2572], ["H", 0.5, 0.8333, 0.2572], ["H", 0.5, 0.3333, 0.2572], ["H", 0.6667, 0.6667, 0.2572], ["H", 0.8333, 0.0, 0.2572], ["H", 0.6667, 0.1667, 0.2572], ["H", 0.8333, 0.5, 0.2572], ["H", 0.0, 0.8333, 0.2572], ["H", 0.0, 0.3333, 0.2572], ["O", 0.9582, 0.2224, 0.6894], ["Ta", 0.3267, 0.5551, 0.8735], ["O", 0.8348, 0.1894, 0.6344], ["Ta", 0.8291, 0.8215, 0.719], ["O", 0.6679, 0.4716, 0.9143], ["In", 0.8513, 0.0423, 0.6604], ["O", 0.9914, 0.005, 0.8581], ["O", 0.737, 0.8934, 0.6914], ["N", 0.193, 0.5106, 0.9104], ["O", 0.875, 0.3824, 0.9057], ["O", 0.6735, 0.8513, 0.6346], ["O", 0.3623, 0.5062, 0.6868], ["Ta", 0.34, 0.0193, 0.9361], ["O", 0.4301, 0.7563, 0.8716], ["O", 0.3246, 0.1572, 0.6346], ["O", 0.4607, 0.532, 0.9015], ["Ta", 0.4661, 0.3992, 0.9268], ["Ta", 0.251, 0.7528, 0.6637], ["O", 0.9907, 0.2959, 0.7545], ["O", 0.8164, 0.4349, 0.691], ["O", 0.3371, 0.6757, 0.9647], ["O", 0.1416, 0.1524, 0.8014], ["N", 0.9763, 0.9842, 0.963], ["O", 0.6925, 0.8271, 0.7477], ["O", 0.8563, 0.6809, 0.7419], ["O", 0.4, 0.0743, 0.7461], ["O", 0.4748, 0.0048, 0.8571], ["O", 0.1615, 0.5903, 0.8575], ["In", 0.685, 0.3585, 0.8229], ["O", 0.1641, 0.3472, 0.8602], ["O", 0.5017, 0.5123, 0.6353], ["N", 0.2676, 0.9292, 0.6886], ["O", 0.1534, 0.8658, 0.8293], ["O", 0.7779, 0.16, 0.8625], ["In", 0.1483, 0.1512, 0.8841], ["O", 0.1247, 0.6012, 0.6856], ["O", 0.4926, 0.4881, 0.9638], ["O", 0.1654, 0.3572, 0.9691], ["O", 0.6741, 0.8578, 0.9648], ["O", 0.2902, 0.2856, 0.7315], ["In", 0.0714, 0.2037, 0.7244], ["Ta", 0.4204, 0.9608, 0.7151], ["O", 0.9979, 0.9977, 0.6348], ["O", 0.9736, 0.9895, 0.7337], ["N", 0.2553, 0.2872, 0.9198], ["O", 0.0098, 0.5205, 0.6328], ["Ta", 0.027, 0.4157, 0.7863], ["O", 0.4456, 0.5306, 0.8426], ["Ta", 0.5283, 0.2584, 0.763], ["Ta", 0.634, 0.9738, 0.8707], ["Ta", 0.992, 0.8477, 0.9364], ["O", 0.4783, 0.0103, 0.9627], ["O", 0.6937, 0.354, 0.9636], ["Ta", 0.0612, 0.9809, 0.8233], ["O", 0.4121, 0.8367, 0.7478], ["O", 0.9866, 0.6691, 0.9184], ["O", 0.3435, 0.1719, 0.964], ["In", 0.8327, 0.4755, 0.7344], ["O", 0.0041, 0.5701, 0.7692], ["N", 0.8843, 0.8569, 0.8038], ["N", 0.4746, 0.305, 0.7973], ["O", 0.9945, 0.5026, 0.9632], ["In", 0.9735, 0.3668, 0.8651], ["O", 0.3031, 0.1796, 0.8532], ["O", 0.1536, 0.9905, 0.9142], ["O", 0.8451, 0.1587, 0.964], ["O", 0.7583, 0.5713, 0.8154], ["In", 0.3076, 0.3289, 0.6575], ["O", 0.1507, 0.3379, 0.6338], ["In", 0.7051, 0.5129, 0.6648], ["O", 0.3376, 0.6796, 0.6349], ["O", 0.9571, 0.8261, 0.6864], ["In", 0.2643, 0.8173, 0.8608], ["In", 0.5425, 0.7124, 0.6682], ["O", 0.3138, 0.8732, 0.9083], ["Ta", 0.1131, 0.3311, 0.9303], ["N", 0.1733, 0.8567, 0.9615], ["In", 0.3096, 0.3359, 0.8198], ["Ta", 0.1199, 0.9556, 0.6659], ["Ta", 0.8314, 0.482, 0.9325], ["In", 0.9661, 0.3918, 0.6678], ["O", 0.6473, 0.624, 0.6965], ["O", 0.1617, 0.1365, 0.6818], ["O", 0.5306, 0.7519, 0.8013], ["Ta", 0.8103, 0.994, 0.937], ["O", 0.4336, 0.5606, 0.7473], ["O", 0.905, 0.3709, 0.8199], ["O", 0.6569, 0.9737, 0.9115], ["O", 0.4872, 0.3349, 0.6822], ["O", 0.6988, 0.8623, 0.8542], ["O", 0.4882, 0.9969, 0.635], ["In", 0.1927, 0.6774, 0.9355], ["Ta", 0.5099, 0.7457, 0.7622], ["O", 0.6633, 0.3363, 0.6348], ["O", 0.5834, 0.111, 0.6987], ["In", 0.5077, 0.1649, 0.6609], ["O", 0.844, 0.8566, 0.9152], ["N", 0.1596, 0.8356, 0.6365], ["Ta", 0.4485, 0.4452, 0.7164], ["O", 0.5964, 0.4195, 0.7369], ["O", 0.7236, 0.3097, 0.7694], ["O", 0.8227, 0.6667, 0.6346], ["O", 0.8486, 0.6677, 0.9635], ["In", 0.5031, 0.2114, 0.8661], ["O", 0.4524, 0.1997, 0.9121], ["In", 0.6691, 0.7038, 0.8261], ["O", 0.9586, 0.1594, 0.912], ["O", 0.2058, 0.4625, 0.7979], ["O", 0.4272, 0.8079, 0.688], ["In", 0.9271, 0.7036, 0.787]]}, "structure_after_r2scan": {"lattice_angstrom": [[9.228, 5.328, 0.0], [-9.228, 5.328, 0.0], [0.0, 0.0, 45.778]], "sites_fractional": [["Si", 0.9959, 0.5007, 0.5983], ["Si", 0.1651, 0.8309, 0.5984], ["Si", 0.001, 0.999, 0.5988], ["Si", 0.1623, 0.3355, 0.5985], ["Si", 0.3337, 0.6663, 0.597], ["Si", 0.3317, 0.1627, 0.5978], ["Si", 0.5006, 0.5034, 0.5984], ["Si", 0.6671, 0.8353, 0.5987], ["Si", 0.4977, 0.9976, 0.5989], ["Si", 0.6663, 0.3335, 0.5983], ["Si", 0.83, 0.6661, 0.5991], ["Si", 0.8332, 0.1701, 0.5991], ["C", 0.1657, 0.6655, 0.5846], ["C", 0.3321, 0.9982, 0.5845], ["C", 0.1661, 0.1677, 0.5855], ["C", 0.332, 0.499, 0.5847], ["C", 0.5004, 0.8337, 0.5847], ["C", 0.4983, 0.3333, 0.5855], ["C", 0.6655, 0.6686, 0.5847], ["C", 0.8349, 0.0024, 0.5858], ["C", 0.6649, 0.1657, 0.5854], ["C", 0.8301, 0.5003, 0.5845], ["C", 0.9986, 0.8325, 0.5852], ["C", 0.9976, 0.3345, 0.5846], ["Si", 0.1664, 0.6665, 0.5436], ["Si", 0.3332, 0.9995, 0.5436], ["Si", 0.1665, 0.1668, 0.5439], ["Si", 0.3331, 0.4997, 0.5436], ["Si", 0.5003, 0.8336, 0.5436], ["Si", 0.4997, 0.3334, 0.5439], ["Si", 0.6664, 0.6671, 0.5437], ["Si", 0.8338, 0.0005, 0.5441], ["Si", 0.6664, 0.1665, 0.5439], ["Si", 0.8327, 0.5, 0.5437], ["Si", 0.9996, 0.833, 0.5439], ["Si", 0.9995, 0.3336, 0.5437], ["C", 0.1667, 0.5, 0.53], ["C", 0.3333, 0.8333, 0.53], ["C", 0.1667, 1.0, 0.53], ["C", 0.3333, 0.3333, 0.53], ["C", 0.5, 0.6667, 0.53], ["C", 0.5, 0.1667, 0.53], ["C", 0.6667, 0.5, 0.53], ["C", 0.8333, 0.8333, 0.53], ["C", 0.6667, 1.0, 0.53], ["C", 0.8333, 0.3333, 0.53], ["C", 0.0, 0.6667, 0.53], ["C", 0.0, 0.1667, 0.53], ["Si", 0.1667, 0.5, 0.4886], ["Si", 0.3333, 0.8333, 0.4886], ["Si", 0.1667, 1.0, 0.4886], ["Si", 0.3333, 0.3333, 0.4886], ["Si", 0.5, 0.6667, 0.4886], ["Si", 0.5, 0.1667, 0.4886], ["Si", 0.6667, 0.5, 0.4886], ["Si", 0.8333, 0.8333, 0.4886], ["Si", 0.6667, 1.0, 0.4886], ["Si", 0.8333, 0.3333, 0.4886], ["Si", 0.0, 0.6667, 0.4886], ["Si", 0.0, 0.1667, 0.4886], ["C", 0.1667, 0.6667, 0.4749], ["C", 0.3333, 0.0, 0.4749], ["C", 0.1667, 0.1667, 0.4749], ["C", 0.3333, 0.5, 0.4749], ["C", 0.5, 0.8333, 0.4749], ["C", 0.5, 0.3333, 0.4749], ["C", 0.6667, 0.6667, 0.4749], ["C", 0.8333, 0.0, 0.4749], ["C", 0.6667, 0.1667, 0.4749], ["C", 0.8333, 0.5, 0.4749], ["C", 0.0, 0.8333, 0.4749], ["C", 0.0, 0.3333, 0.4749], ["Si", 0.1667, 0.6667, 0.4336], ["Si", 0.3333, 0.0, 0.4336], ["Si", 0.1667, 0.1667, 0.4336], ["Si", 0.3333, 0.5, 0.4336], ["Si", 0.5, 0.8333, 0.4336], ["Si", 0.5, 0.3333, 0.4336], ["Si", 0.6667, 0.6667, 0.4336], ["Si", 0.8333, 0.0, 0.4336], ["Si", 0.6667, 0.1667, 0.4336], ["Si", 0.8333, 0.5, 0.4336], ["Si", 0.0, 0.8333, 0.4336], ["Si", 0.0, 0.3333, 0.4336], ["C", 1.0, 0.5, 0.42], ["C", 0.1667, 0.8333, 0.42], ["C", 0.0, 0.0, 0.42], ["C", 0.1667, 0.3333, 0.42], ["C", 0.3333, 0.6667, 0.42], ["C", 0.3333, 0.1667, 0.42], ["C", 0.5, 0.5, 0.42], ["C", 0.6667, 0.8333, 0.42], ["C", 0.5, 1.0, 0.42], ["C", 0.6667, 0.3333, 0.42], ["C", 0.8333, 0.6667, 0.42], ["C", 0.8333, 0.1667, 0.42], ["Si", 1.0, 0.5, 0.3786], ["Si", 0.1667, 0.8333, 0.3786], ["Si", 0.0, 0.0, 0.3786], ["Si", 0.1667, 0.3333, 0.3786], ["Si", 0.3333, 0.6667, 0.3786], ["Si", 0.3333, 0.1667, 0.3786], ["Si", 0.5, 0.5, 0.3786], ["Si", 0.6667, 0.8333, 0.3786], ["Si", 0.5, 1.0, 0.3786], ["Si", 0.6667, 0.3333, 0.3786], ["Si", 0.8333, 0.6667, 0.3786], ["Si", 0.8333, 0.1667, 0.3786], ["C", 0.1667, 0.6667, 0.3649], ["C", 0.3333, 0.0, 0.3649], ["C", 0.1667, 0.1667, 0.3649], ["C", 0.3333, 0.5, 0.3649], ["C", 0.5, 0.8333, 0.3649], ["C", 0.5, 0.3333, 0.3649], ["C", 0.6667, 0.6667, 0.3649], ["C", 0.8333, 0.0, 0.3649], ["C", 0.6667, 0.1667, 0.3649], ["C", 0.8333, 0.5, 0.3649], ["C", 0.0, 0.8333, 0.3649], ["C", 0.0, 0.3333, 0.3649], ["H", 0.1667, 0.6667, 0.3415], ["H", 0.3333, 0.0, 0.3415], ["H", 0.1667, 0.1667, 0.3415], ["H", 0.3333, 0.5, 0.3415], ["H", 0.5, 0.8333, 0.3415], ["H", 0.5, 0.3333, 0.3415], ["H", 0.6667, 0.6667, 0.3415], ["H", 0.8333, 0.0, 0.3415], ["H", 0.6667, 0.1667, 0.3415], ["H", 0.8333, 0.5, 0.3415], ["H", 0.0, 0.8333, 0.3415], ["H", 0.0, 0.3333, 0.3415], ["Si", 0.0024, 0.4975, 0.0007], ["Si", 0.169, 0.8355, 0.9992], ["Si", 0.9963, 0.9946, 0.0002], ["Si", 0.1656, 0.3329, 0.0035], ["Si", 0.3347, 0.6663, 0.9992], ["Si", 0.3349, 0.1694, 0.9994], ["Si", 0.4995, 0.4969, 0.9997], ["Si", 0.6656, 0.8342, 0.0009], ["Si", 0.4977, 0.0002, 0.9991], ["Si", 0.6722, 0.3341, 0.0002], ["Si", 0.837, 0.6639, 0.9999], ["Si", 0.8365, 0.1635, 0.9999], ["C", 0.1675, 0.6667, 0.0131], ["C", 0.3339, 0.0022, 0.0135], ["C", 0.1665, 0.1641, 0.0135], ["C", 0.336, 0.5004, 0.0141], ["C", 0.4992, 0.8343, 0.0136], ["C", 0.503, 0.3329, 0.0133], ["C", 0.6678, 0.6654, 0.0122], ["C", 0.8332, 0.9986, 0.0146], ["C", 0.668, 0.1645, 0.0124], ["C", 0.8363, 0.4993, 0.0141], ["C", 0.0008, 0.8309, 0.0139], ["C", 0.9976, 0.3315, 0.0151], ["Si", 0.1666, 0.6668, 0.0546], ["Si", 0.3332, 0.0004, 0.0547], ["Si", 0.1667, 0.1653, 0.055], ["Si", 0.3345, 0.5007, 0.0551], ["Si", 0.4995, 0.8338, 0.0548], ["Si", 0.5002, 0.3328, 0.0548], ["Si", 0.667, 0.6663, 0.0545], ["Si", 0.8333, 1.0, 0.0553], ["Si", 0.6667, 0.1658, 0.0545], ["Si", 0.8341, 0.5, 0.0552], ["Si", 0.0002, 0.8325, 0.0549], ["Si", 0.9987, 0.3328, 0.0557], ["C", 0.1667, 0.5, 0.0686], ["C", 0.3333, 0.8333, 0.0686], ["C", 0.1667, 1.0, 0.0686], ["C", 0.3333, 0.3333, 0.0686], ["C", 0.5, 0.6667, 0.0686], ["C", 0.5, 0.1667, 0.0686], ["C", 0.6667, 0.5, 0.0686], ["C", 0.8333, 0.8333, 0.0686], ["C", 0.6667, 1.0, 0.0686], ["C", 0.8333, 0.3333, 0.0686], ["C", 0.0, 0.6667, 0.0686], ["C", 0.0, 0.1667, 0.0686], ["Si", 0.1667, 0.5, 0.11], ["Si", 0.3333, 0.8333, 0.11], ["Si", 0.1667, 1.0, 0.11], ["Si", 0.3333, 0.3333, 0.11], ["Si", 0.5, 0.6667, 0.11], ["Si", 0.5, 0.1667, 0.11], ["Si", 0.6667, 0.5, 0.11], ["Si", 0.8333, 0.8333, 0.11], ["Si", 0.6667, 1.0, 0.11], ["Si", 0.8333, 0.3333, 0.11], ["Si", 0.0, 0.6667, 0.11], ["Si", 0.0, 0.1667, 0.11], ["C", 0.1667, 0.6667, 0.1238], ["C", 0.3333, 0.0, 0.1238], ["C", 0.1667, 0.1667, 0.1238], ["C", 0.3333, 0.5, 0.1238], ["C", 0.5, 0.8333, 0.1238], ["C", 0.5, 0.3333, 0.1238], ["C", 0.6667, 0.6667, 0.1238], ["C", 0.8333, 0.0, 0.1238], ["C", 0.6667, 0.1667, 0.1238], ["C", 0.8333, 0.5, 0.1238], ["C", 0.0, 0.8333, 0.1238], ["C", 0.0, 0.3333, 0.1238], ["Si", 0.1667, 0.6667, 0.165], ["Si", 0.3333, 0.0, 0.165], ["Si", 0.1667, 0.1667, 0.165], ["Si", 0.3333, 0.5, 0.165], ["Si", 0.5, 0.8333, 0.165], ["Si", 0.5, 0.3333, 0.165], ["Si", 0.6667, 0.6667, 0.165], ["Si", 0.8333, 0.0, 0.165], ["Si", 0.6667, 0.1667, 0.165], ["Si", 0.8333, 0.5, 0.165], ["Si", 0.0, 0.8333, 0.165], ["Si", 0.0, 0.3333, 0.165], ["C", 1.0, 0.5, 0.1786], ["C", 0.1667, 0.8333, 0.1786], ["C", 0.0, 0.0, 0.1786], ["C", 0.1667, 0.3333, 0.1786], ["C", 0.3333, 0.6667, 0.1786], ["C", 0.3333, 0.1667, 0.1786], ["C", 0.5, 0.5, 0.1786], ["C", 0.6667, 0.8333, 0.1786], ["C", 0.5, 1.0, 0.1786], ["C", 0.6667, 0.3333, 0.1786], ["C", 0.8333, 0.6667, 0.1786], ["C", 0.8333, 0.1667, 0.1786], ["Si", 1.0, 0.5, 0.22], ["Si", 0.1667, 0.8333, 0.22], ["Si", 0.0, 0.0, 0.22], ["Si", 0.1667, 0.3333, 0.22], ["Si", 0.3333, 0.6667, 0.22], ["Si", 0.3333, 0.1667, 0.22], ["Si", 0.5, 0.5, 0.22], ["Si", 0.6667, 0.8333, 0.22], ["Si", 0.5, 1.0, 0.22], ["Si", 0.6667, 0.3333, 0.22], ["Si", 0.8333, 0.6667, 0.22], ["Si", 0.8333, 0.1667, 0.22], ["C", 0.1667, 0.6667, 0.2338], ["C", 0.3333, 0.0, 0.2338], ["C", 0.1667, 0.1667, 0.2338], ["C", 0.3333, 0.5, 0.2338], ["C", 0.5, 0.8333, 0.2338], ["C", 0.5, 0.3333, 0.2338], ["C", 0.6667, 0.6667, 0.2338], ["C", 0.8333, 0.0, 0.2338], ["C", 0.6667, 0.1667, 0.2338], ["C", 0.8333, 0.5, 0.2338], ["C", 0.0, 0.8333, 0.2338], ["C", 0.0, 0.3333, 0.2338], ["H", 0.1667, 0.6667, 0.2572], ["H", 0.3333, 0.0, 0.2572], ["H", 0.1667, 0.1667, 0.2572], ["H", 0.3333, 0.5, 0.2572], ["H", 0.5, 0.8333, 0.2572], ["H", 0.5, 0.3333, 0.2572], ["H", 0.6667, 0.6667, 0.2572], ["H", 0.8333, 0.0, 0.2572], ["H", 0.6667, 0.1667, 0.2572], ["H", 0.8333, 0.5, 0.2572], ["H", 0.0, 0.8333, 0.2572], ["H", 0.0, 0.3333, 0.2572], ["O", 0.9767, 0.2106, 0.6894], ["Ta", 0.3329, 0.532, 0.8723], ["O", 0.8386, 0.1801, 0.6351], ["Ta", 0.8544, 0.8032, 0.7175], ["O", 0.6659, 0.4558, 0.9156], ["In", 0.8546, 0.0309, 0.6606], ["O", 0.9967, 0.9814, 0.8619], ["O", 0.7547, 0.8743, 0.6919], ["N", 0.1932, 0.4756, 0.911], ["O", 0.8928, 0.3617, 0.914], ["O", 0.6758, 0.8482, 0.6346], ["O", 0.3786, 0.4973, 0.6872], ["Ta", 0.3406, 0.0074, 0.936], ["O", 0.4292, 0.7344, 0.8734], ["O", 0.3262, 0.1504, 0.6344], ["O", 0.448, 0.4893, 0.9005], ["Ta", 0.4521, 0.3669, 0.9295], ["Ta", 0.275, 0.7567, 0.6618], ["O", 0.024, 0.2757, 0.7524], ["O", 0.8405, 0.4162, 0.6907], ["O", 0.3386, 0.6674, 0.9644], ["O", 0.1253, 0.1291, 0.8052], ["N", 0.9709, 0.9663, 0.9634], ["O", 0.7192, 0.7825, 0.7495], ["O", 0.8843, 0.6576, 0.7377], ["O", 0.3861, 0.0305, 0.7459], ["O", 0.4858, 0.9892, 0.8573], ["O", 0.1591, 0.5687, 0.861], ["In", 0.6854, 0.318, 0.8127], ["O", 0.1677, 0.3318, 0.8592], ["O", 0.5003, 0.509, 0.6345], ["N", 0.2965, 0.9363, 0.6862], ["O", 0.1777, 0.8651, 0.8322], ["O", 0.7927, 0.1424, 0.864], ["In", 0.1469, 0.1483, 0.8861], ["O", 0.1499, 0.6002, 0.6826], ["O", 0.4951, 0.4805, 0.9636], ["O", 0.1516, 0.3322, 0.9688], ["O", 0.6679, 0.8505, 0.9655], ["O", 0.3381, 0.264, 0.735], ["In", 0.1006, 0.1827, 0.722], ["Ta", 0.4449, 0.9521, 0.714], ["O", 0.0094, 0.9975, 0.6354], ["O", 0.9958, 0.9698, 0.7339], ["N", 0.236, 0.3066, 0.9221], ["O", 0.9849, 0.5053, 0.6334], ["Ta", 0.0436, 0.3891, 0.784], ["O", 0.4495, 0.512, 0.8427], ["Ta", 0.4824, 0.226, 0.7589], ["Ta", 0.6415, 0.9563, 0.8703], ["Ta", 0.9949, 0.838, 0.937], ["O", 0.4795, 0.0078, 0.9631], ["O", 0.695, 0.3477, 0.9648], ["Ta", 0.0644, 0.9588, 0.8267], ["O", 0.4701, 0.8423, 0.7456], ["O", 0.9918, 0.6561, 0.9189], ["O", 0.3458, 0.1788, 0.9624], ["In", 0.8222, 0.4299, 0.7345], ["O", 0.9983, 0.5307, 0.7691], ["N", 0.8948, 0.8231, 0.8073], ["N", 0.4497, 0.2549, 0.7968], ["O", 0.003, 0.4841, 0.9634], ["In", 0.9778, 0.346, 0.8598], ["O", 0.3069, 0.1755, 0.8562], ["O", 0.1563, 0.9894, 0.9161], ["O", 0.8537, 0.1572, 0.9633], ["O", 0.7396, 0.5299, 0.8083], ["In", 0.3193, 0.3274, 0.6562], ["O", 0.1558, 0.3404, 0.6345], ["In", 0.7546, 0.5094, 0.6639], ["O", 0.3411, 0.671, 0.6331], ["O", 0.9814, 0.8168, 0.6847], ["In", 0.2734, 0.801, 0.8615], ["In", 0.5603, 0.6958, 0.6668], ["O", 0.3143, 0.8611, 0.9087], ["Ta", 0.0494, 0.3201, 0.9347], ["N", 0.1746, 0.8492, 0.9614], ["In", 0.3084, 0.3133, 0.8193], ["Ta", 0.1415, 0.9553, 0.6643], ["Ta", 0.8275, 0.4741, 0.9343], ["In", 0.9992, 0.3845, 0.6659], ["O", 0.6687, 0.6051, 0.6952], ["O", 0.1848, 0.1378, 0.6829], ["O", 0.5408, 0.7249, 0.8005], ["Ta", 0.8047, 0.9723, 0.9373], ["O", 0.4341, 0.5414, 0.7447], ["O", 0.9061, 0.3267, 0.8155], ["O", 0.657, 0.9573, 0.9115], ["O", 0.4986, 0.3235, 0.6822], ["O", 0.698, 0.8373, 0.8545], ["O", 0.4883, 0.9876, 0.6346], ["In", 0.1966, 0.6658, 0.935], ["Ta", 0.5346, 0.7245, 0.761], ["O", 0.663, 0.3298, 0.6344], ["O", 0.6019, 0.1153, 0.7005], ["In", 0.5153, 0.156, 0.661], ["O", 0.8388, 0.8363, 0.9162], ["N", 0.1684, 0.8313, 0.6359], ["Ta", 0.4791, 0.4392, 0.7144], ["O", 0.615, 0.4163, 0.7385], ["O", 0.6864, 0.2639, 0.7663], ["O", 0.8204, 0.6676, 0.6342], ["O", 0.8538, 0.6523, 0.9637], ["In", 0.5066, 0.1978, 0.8599], ["O", 0.4451, 0.1874, 0.9124], ["In", 0.6801, 0.6806, 0.8254], ["O", 0.961, 0.1399, 0.914], ["O", 0.2202, 0.4493, 0.7993], ["O", 0.4507, 0.8056, 0.6861], ["In", 0.9182, 0.6748, 0.7832]]}, "definitions": "The barrier for holes is the channel's valence edge less the insulator's, and that for electrons is the insulator's conduction edge less the channel's. By our own rule, the glass's valence edge passes over one filled level for every 20 anions, which in oxides usually puts it 0.2 to 0.7 eV under the highest, and with nitrogen can put it further. Its conduction edge passes over up to as many empty levels that are spread over fewer than ten atoms.", "notes_on_the_results": {"known_limit": "Against 12 measured cases on GaN and SiC, ten of this method's conduction edges were within about 0.8 eV, as often high as low. MgO's was about 3 eV too low, and that of an oxide of Al and Ti 1.5 eV too high. So a change in the barrier for electrons between insulators was no better than predicting none. "}, "run_times": ["r²SCAN and HSE06 on the channel's crystal (8 atoms): 8 s on 16 vCPUs (Intel Xeon).", "melt, quench and vibrations of the glass with PET-MAD, 6 runs (105 atoms): 2,092 to 3,277 s each on 4 vCPUs (AMD EPYC).", "r²SCAN relaxation of the glass in the DFT code, 6 runs (105 atoms): 277 to 630 s each on 16 vCPUs (AMD EPYC, Intel Xeon).", "levels of the glass in the DFT code, once with HSE06 and twice with dielectric-dependent PBE0, 6 runs (105 atoms): 252 to 620 s each on 16 vCPUs (AMD EPYC, Intel Xeon).", "melt and quench of the insulator on the channel with PET-MAD, 10 runs (278 atoms): 960 to 1,869 s each on 16 vCPUs (AMD EPYC, Intel Xeon).", "r²SCAN relaxation of the stack in the DFT code, 10 runs (374 atoms): 170 to 599 s each on 16 vCPUs (AMD EPYC, Intel Xeon)."]}